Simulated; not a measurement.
{"formula": "CsRhNp2S4", "space_group": "Cmcm", "property": "magnetic ground state among collinear orders", "method": {"name": "r²SCAN", "program": "dft", "known_error": "On compounds of Ce, Yb and the actinides in our tests, it told rightly whether a magnet has a net moment or is an antiferromagnet in 29 of 41, and gave moments to 30 of 43 that have no magnetic order."}, "notes": ["The moments are spins alone, and a site's is that within a sphere whose radius is about 0.4 of its atom's shortest bond.", "A label such as S1 counts that element's sites, in the structure's order.", "The values with spin–orbit coupling rest on a further run, with no atom moved and the spins started along c. All the others leave it out. A small change in an actinide's spin doesn't show that the coupling matters little.", "The polarisation is averaged over about 0.1 eV.", "A partly filled 5f shell has several states in r²SCAN, and a calculation can end in one that is up to 0.1 eV per atom above the lowest, with another gap and another ranking of the magnetic orders. In our tests, r²SCAN's volumes for metals with moments on uranium, plutonium or americium ran from 6% too small to 15% too large.", "The moments on neptunium are the spins alone, without the orbital moment, which opposes the spin and is usually as large or larger. The real moments on neptunium, and their order, may be quite different, and in many such metals they vanish.", "DFT can miss strong correlation in the 5f bands of neptunium, so the real states at the Fermi level may be quite different.", "r²SCAN can give a metal moments that are too large, or that the real one lacks, and can choose the wrong order."], "caution": "Some of these results are doubtful; see the notes after them.", "structure": {"cell": {"a": 3.963, "b": 14.454, "c": 13.986}, "sites": [["Cs", "4c", 0, 0.1017, 0.25], ["Rh", "4c", 0, 0.833, 0.25], ["Np", "8f", 0, 0.365, 0.0612], ["S", "4a", 0, 0, 0], ["S", "4c", 0, 0.415, 0.25], ["S", "8f", 0, 0.2604, 0.6051]], "relaxed_in": "r²SCAN", "starting_structure": "a calculated one from the Alexandria database"}, "values": {"magnetic_order": "ferrimagnetic", "kind_of_order_is_decided_in_this_method": true, "net_moment_μB_per_formula_unit": 7.03, "magnetisation_T": 0.41, "site_moments_μB": {"Rh": -0.3, "Np": 3.45, "S1": -0.05, "S2": -0.08, "S3": -0.07}, "spin_polarisation_at_fermi_level_percent": 34, "with_spin_orbit": {"sizes_of_spin_moments_μB": {"Rh": 0.35, "Np": 3.26}, "net_spin_moment_μB_per_formula_unit": 6.53}, "without_it_on_the_same_k_points": {"sizes_of_spin_moments_μB": {"Rh": 0.41, "Np": 3.44}, "net_spin_moment_μB_per_formula_unit": 6.83}, "list_of_orders": [{"order": "parallel spins", "energy_meV_per_magnetic_atom": 0}, {"order": "spins opposed in all of the Np–Np pairs at 3.96 Å, none at 4.26 Å, none at 5.28 Å and all at 5.82 Å (no moment on Rh)", "energy_meV_per_magnetic_atom": 8.5}, {"order": "spins opposed in all of the Np–Np pairs at 3.96 Å, all at 4.26 Å, none at 5.28 Å and none at 5.82 Å (no moment on Rh)", "energy_meV_per_magnetic_atom": 9.4}]}, "ground_state": {"method": "r²SCAN", "program": "dft", "energy_above_hull_meV_per_atom": 78}, "notes_on_the_results": {"notes": ["By their coarse meshes of k-points, the list's energies can be several meV off.", "The pairs that S bridges at over 140° are Np–S–Rh at 5.21 Å (179°), all opposed; and Np–S–Np at 5.28 Å (149°) and 5.82 Å (180°), all parallel.", "This is the lowest state found from 13 collinear starts. The list's distances and energies, per Np, are from rougher runs with fewer k-points, on the structure relaxed from parallel spins. With the two compared states relaxed and with the full k-points, the best other state whose large spins aren't parallel lies 7.2 meV per Np higher. The list leaves out further states, from +27 up."]}}